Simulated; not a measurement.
{"formula": "NbS2", "space_group": "P-6m2", "property": "electric field gradients and quadrupole couplings", "method": {"name": "r²SCAN+rVV10", "program": "dft", "known_error": "In our tests on 74 crystals, none a known magnet or with a U, 83 quadrupole couplings lay typically 10% from the measured ones, but small ones can be far off, and in four salts with nearly degenerate d orbitals Fe's Mössbauer splittings were mostly 1.6 to 3 times too large."}, "notes": ["The gradients are for atoms at rest. Vzz is the tensor's principal value of largest size. A coupling is the size of eQVzz/h, for the isotope's tabulated quadrupole moment Q (Stone, IAEA, INDC(NDS)-0833, 2021).", "The remaining notes are on the crystal's structure and ground state.", "r²SCAN+rVV10 can choose the wrong magnetic order, or give one to a crystal that really has none."], "caution": "The crystal's structure or ground state is in some doubt; see the notes after the results.", "structure": {"cell": {"a": 3.339, "c": 6.683}, "sites": [["Nb", "1a", 0, 0, 0], ["S", "2h", "1/3", "2/3", 0.2334]], "relaxed_in": "r²SCAN+rVV10", "starting_structure": "a calculated one from the Alexandria database"}, "values": {"sites": {"Nb": {"Vzz_1e21_V_per_m2": -7.81, "asymmetry": 0.1, "Vzz_axis": "along c", "isotope": "93Nb", "quadrupole_coupling_size_MHz": 60.4, "highest_NQR_line_MHz": 10.1}, "S": {"Vzz_1e21_V_per_m2": -3.87, "asymmetry": 0.01, "isotope": "33S", "quadrupole_coupling_size_MHz": 6.49, "highest_NQR_line_MHz": 3.25}}}, "ground_state": {"method": "r²SCAN+rVV10", "program": "dft", "energy_above_hull_meV_per_atom": 28, "magnetic_order": "antiferromagnetic", "kind_of_order_is_decided_in_this_method": false}, "notes_on_the_results": {"notes": ["By Löwdin's projections, Nb's d orbitals hold 3.99 electrons, and dxy + dx²−y² − (dxz + dyz)/2 − dz² is 0.00, with z along the axis of Vzz. These counts move charge from anions to cations, so they compare only between sites with like neighbours, and to about 0.03 electron. A positive imbalance makes Vzz more positive, but uneven p orbitals, which aren't counted, often outweigh it.", "The gradients are those of the magnetic state, whose order, uneven filling of the orbitals or slight distortion can give a site a gradient or an asymmetry that the structure's symmetry forbids. Where it makes a site's atoms differ, the largest is given. Vzz runs from −7.81 to −7.03 at Nb and from −3.87 to −3.47 at S. An NQR line leaves out the hyperfine field of that order, which would split it.", "The remaining notes are on the crystal's structure and ground state.", "The crystal lies 28 meV per atom above another structure of this formula, one from the Materials Project in space group P6_3/mmc.", "The magnetic order is undecided, since the lowest states are too close to rank with confidence.", "In its magnetic order, a distortion shifts atoms by up to 0.01 Å, which is averaged out in the structure that is given.", "Calculated moments can open a gap as narrow as this crystal's in one that is really a metal, as r²SCAN's do in TaSe₂, though a real gap may also be wider."]}, "run_times": {"this_property": ["r²SCAN+rVV10 single point with electric field gradients, 2 runs (12 atoms, spin-polarised): 42 s (330 k-points) and 70 s (728 k-points) on 16 vCPUs.", "r²SCAN+rVV10 single point (12 atoms, 1,000 k-points, spin-polarised): 52 s on 16 vCPUs (AMD EPYC).", "Together these used 44 vCPU-minutes."]}}